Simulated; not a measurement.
{"formula": "GeI2", "space_group": "P-3m1", "property": "an insulator's gap by GW with its levels iterated, and r²SCAN's screening held", "method": {"name": "evGW₀, starting from the crystal as relaxed in r²SCAN+rVV10", "program": "VASP 6.6.1; our DFT code", "as_run": ["evGW₀, by VASP on top of our DFT code's G₀W₀, on the structure that r²SCAN+rVV10 relaxed in our DFT code, without spin–orbit coupling or phonons. The levels in G are iterated, while the orbitals and the screening stay r²SCAN's."], "by_quantity": ["band gap, least direct gap: evGW₀"], "in_general": "The quasiparticle levels are put back into the Green's function until they reproduce themselves, while the orbitals and the screening stay r²SCAN's. That suits s and p semiconductors, and fails where r²SCAN's bands are poor. Spin–orbit coupling and phonons are left out. On nine simple solids it missed measured gaps, with phonons' effect removed, by 0.1 eV on average and 0.4 at worst. Our DFT code calculates the first step and VASP the further cycles. Our own scripts extrapolate the first step in plane waves and k-points, add the cycles' change, and interpolate onto denser bands."}, "notes": ["evGW₀, by VASP on top of our DFT code's G₀W₀, on the structure that r²SCAN+rVV10 relaxed in our DFT code, without spin–orbit coupling or phonons. The levels in G are iterated, while the orbitals and the screening stay r²SCAN's."], "values": {"band_gap_by_evGW₀_in_eV": 2.97, "least_direct_gap_by_evGW₀_in_eV": 3.01}, "structure": {"cell": {"a": 4.223, "c": 6.895}, "sites": [["Ge", "1a", 0, 0, 0], ["I", "2d", "1/3", "2/3", 0.2534]], "relaxed_in": "r²SCAN+rVV10", "starting_structure": "a calculated one from the Materials Cloud three-dimensional crystals database, as copied in the data set Massive Atomic Diversity"}, "notes_on_the_results": {"notes": ["Band gap by evGW₀: 2.97 eV, indirect, from a point near k = (0.1, 0, 0.42) to A. At their nearest, the two edges' k-points lie 0.19 Å⁻¹ apart. The least direct gap is 3.01 eV, at A. Here k is in the reciprocal axes of the conventional cell.", "Between the two edge states r²SCAN gives a gap of 2.21 eV, one step of GW from it gives 2.86 and evGW₀ gives 2.97.", "One step keeps only the share Z of the correction, 0.77 at the top and 0.79 at the bottom, and iterating the levels restores part of the rest.", "Convergence: the first step is our DFT code's, extrapolated in its k-mesh and basis, with a remainder that is fitted to higher cutoffs in small cells. What the cycles add to it is VASP's, on 24 k-points with the screening cut off at 100 eV. The numerical error is about ±0.08 eV, its largest part from the first step's extrapolations.", "Spin–orbit coupling narrows r²SCAN's gap by 0.14 eV, which isn't included."], "on_the_method": {"caveats": ["The numerical error is about ±0.08 eV, its largest part from the first step's extrapolations."], "uncertainty_of_the_calculation": {"band gap": "0.08 eV"}}}, "run_times": {"this_calculation": ["Our DFT code, G₀W₀@r²SCAN quasiparticle energies with their ground state, 6 runs (3 atoms): from 4 s (2×2×2 k-mesh, 266 bands, 100 eV screening cutoff) to 24 s (2×2×2 k-mesh, 1,038 bands, 260 eV screening cutoff) on 4 vCPUs (AMD EPYC), summing to 63 s.", "Our DFT code, r²SCAN+rVV10 single point with band energies (3 atoms, 144 k-points, bands at 10 k-points): 4 s on 4 vCPUs (AMD EPYC).", "Our DFT code, r²SCAN single point, 2 runs (3 atoms): 5 s (144 k-points) and 5 s (450 k-points) on 4 vCPUs (AMD EPYC).", "Our DFT code, r²SCAN single point with band energies, 5 runs (3 atoms, 144 k-points): from 4 s (bands at 70 k-points) to 5 s (bands at 15 k-points) on 4 vCPUs (AMD EPYC), summing to 21 s.", "Our DFT code, r²SCAN+SOC single point with band energies (3 atoms, 144 k-points, with a search for the band edges over many further k-points): 23 s on 4 vCPUs (Intel Xeon)."]}}